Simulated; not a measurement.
{"formula": "MgGaVO4", "space_group": "Imma", "property": "relaxed structure and formation energy", "method": {"name": "r²SCAN+U (U = 1 eV on V)", "program": "dft", "known_error": "On oxides and halides with a U in our tests, it missed measured formation enthalpies by 0.03 eV per atom and volumes by 1% on average. Its competing phases and elements may have used any of our builds. Put on one zero, their energies agreed within 0.13 meV per atom in nine of ten, but about one magnetic run in fifty ended in another state."}, "notes": ["The hull is built from a list of measured and predicted phases of these elements, in the same method. Most of those were relaxed by a learned potential and then loosely by DFT, which in a few left the potential's cell as it was.", "The energies of the metals with a U, and of O₂, F₂ and Cl₂, each have a shift that is fitted to measured formation enthalpies.", "A label such as O1 counts that element's sites, in the structure's order.", "The formation energy is relative to hcp Mg, α-Ga, V's fitted energy and O₂'s fitted energy.", "Its gap is called direct or indirect in the zone of the magnetic cell, which is twice as large as the crystal's primitive cell and folds its bands.", "In our tests on oxides, the gap in r²SCAN with a U missed measured ones by 0.5 eV on average, and was about as often too wide as too narrow.", "r²SCAN+U can choose the wrong magnetic order, or give one to a crystal that really has none."], "caution": "Some of these results are doubtful; see the notes after them.", "values": {"formation_energy_eV_per_atom": -2.601, "energy_above_hull_meV_per_atom": 0, "band_gap_eV": 1.45, "gap_is_direct": false, "least_direct_gap_eV": 1.61, "density_g_per_cm3": 4.82, "volume_Å3_per_atom": 10.29, "magnetic_order": "antiferromagnetic", "kind_of_order_is_decided_in_this_method": true, "net_moment_μB_per_formula_unit": 0.0, "dimensions_of_bonding": 3, "is_polar": false, "nearest_neighbours_Å": {"Ga–O": 1.86, "V–O": 1.98, "Mg–O": 2.05}, "neighbours": {"Mg": "6 O (4 at 2.05 and 2 at 2.06 Å) [MgO₆ octahedron, angles 86 to 94°]", "Ga": "4 O (2 at 1.86 and 2 at 1.88 Å) [GaO₄ tetrahedron]", "V": "6 O (2 at 1.98 and 4 at 2.05 Å) [VO₆ octahedron]", "O1": "1 Ga at 1.86 Å, 1 V at 1.98 Å and 2 Mg at 2.05 Å", "O2": "1 Ga at 1.88 Å, 2 V at 2.05 Å and 1 Mg at 2.06 Å"}, "shortest_distances_of_other_pairs_Å": {"Mg–V": 2.94, "V–V": 2.94, "Mg–Mg": 2.95, "Ga–V": 3.4, "Mg–Ga": 3.43, "Ga–Ga": 3.55}, "lowest_mixture_of_other_formulas": [{"formula": "MgGa2O4", "space_group": "P4_122", "share_of_atoms": 0.5, "formation_energy_eV_per_atom": -2.477, "structure_is_from": "OQMD"}, {"formula": "MgV2O4", "space_group": "I4_1/a", "share_of_atoms": 0.5, "formation_energy_eV_per_atom": -2.7, "structure_is_from": "the Materials Project"}], "energy_above_that_mixture_meV_per_atom": -12}, "structure": {"cell": {"a": 5.899, "b": 5.883, "c": 8.304}, "sites": [["Mg", "4c", 0.25, 0.25, 0.25], ["Ga", "4e", 0, 0.25, 0.6313], ["V", "4a", 0, 0, 0], ["O", "8h", 0, 0.0076, 0.238], ["O", "8i", 0.2418, 0.25, 0.0015]], "relaxed_in": "r²SCAN+U (U = 1 eV on V)", "before_relaxation": {"source": "a calculated one from the Alexandria database", "space_group": "Imma", "cell": {"a": 5.957, "b": 6.03, "c": 8.393}, "sites": [["Mg", "4c", 0.25, 0.25, 0.25], ["Ga", "4e", 0, 0.25, 0.6321], ["V", "4a", 0, 0, 0], ["O", "8h", 0, 0.0082, 0.2398], ["O", "8i", 0.2403, 0.25, 0.0013]]}}, "notes_on_the_results": {"notes": ["A learned potential took the relaxation's first steps, and DFT finished it. Its relaxation looked for no distortion of lower symmetry, except any that an order of spins or orbitals brings. A separate calculation of its harmonic phonons, in the same method, gave an imaginary mode. That may mean that the crystal would distort at 0 K, but in a metal or a magnet it can also be only an error of that calculation. These values are for the structure as given.", "Through its 6 O, Mg shares edges with 2 Mg and 4 V, and corners with 6 Ga. Through its 4 O, Ga shares corners with 6 Mg and 6 V. Through its 6 O, V shares edges with 4 Mg and 2 V, and corners with 6 Ga.", "Another structure of this formula, one from OQMD in space group P4_122, lies 1 meV per atom above the crystal, which counts as a tie, and has nearly the same volume.", "Occupations of the d shells' natural orbitals, out of 1 for each spin, with U = 1 eV on V: V, majority 0.99, 0.97, 0.26, 0.23, 0.14 and minority 0.23, 0.20, 0.10, 0.08, 0.07.", "The electrons with a U may settle in several states, and this is the lowest that a search found in this cell."]}, "run_times": {"relaxation_and_ground_state": ["The learned potential PET-OMat, first guess at the structure, which DFT may not use (14 atoms): 15 s on 4 vCPUs (Intel Xeon).", "r²SCAN+U single point, 12 runs: from 5 s (14 atoms, 72 k-points, light settings) to 16 s (28 atoms, 36 k-points, spin-polarised, light settings) on 4 vCPUs (AMD EPYC), summing to 2.2 min.", "r²SCAN+U single point, 9 runs (spin-polarised): from 10 s (14 atoms, 384 k-points) to 31 s (28 atoms, 192 k-points) on 16 vCPUs (AMD EPYC), summing to 2.4 min.", "r²SCAN+U search for the lowest filling of the orbitals, 2 runs (spin-polarised, light settings): 13 s (28 atoms, 15 k-points) and 2.3 min (14 atoms, 16 k-points) on 4 vCPUs (AMD EPYC).", "r²SCAN+U relaxation, 2 runs (spin-polarised, 6 steps): 15 s (14 atoms, 5×5×5 k-mesh) and 16 s (28 atoms, 32 k-points) on 16 vCPUs (AMD EPYC).", "r²SCAN+U single point with band energies, 3 runs (28 atoms, 192 k-points, spin-polarised): from 27 s (bands at 30 k-points) to 38 s (bands at 86 k-points) on 16 vCPUs (AMD EPYC), summing to 95 s.", "Together these used 92 vCPU-minutes."]}}